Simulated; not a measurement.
{"formula": "ZnO", "space_group": "P6_3mc", "property": "the elastic constants, and the bulk, shear and Young's moduli", "method": {"name": "small strains, starting from the crystal as relaxed in revTPSS", "program": "VASP 6.6.1", "run_in": "revTPSS", "as_run": ["VASP strained the relaxed crystal, in revTPSS."], "in_general": "The cell is strained slightly along each independent direction, its atoms are relaxed, and the elastic constants are read from the stresses, in the ground state's own method and magnetic order. The moduli are Hill's means for a dense polycrystal at 0 K. They say how a perfect crystal gives at first, and nothing of when it yields or breaks. Our DFT code, VASP or ABINIT gives the forces and stresses, and our own scripts fit the constants to them. Outside our DFT code they also relax the atoms, and they correct VASP's stress for its cutoff."}, "notes": ["VASP strained the relaxed crystal, in revTPSS."], "values": {"bulk_modulus_in_GPa": 140, "shear_modulus_in_GPa": 34, "Young's_modulus_in_GPa": 94}, "structure": {"cell": {"a": 3.26, "c": 5.24}, "sites": [["Zn", "2b", "1/3", "2/3", 0], ["O", "2b", "1/3", "2/3", 0.3803]], "relaxed_in": "revTPSS", "starting_structure": "a measured one from the Crystallography Open Database"}, "notes_on_the_results": {"notes": ["Elastic constants in GPa (atoms relaxed under strains of about 1%, x along a and y in the plane of a and b): C₁₁ = 189, C₁₂ = 123, C₁₃ = 111, C₃₃ = 194, C₄₄ = 30.8.", "A polycrystal, by Hill's mean: bulk modulus 140 GPa, shear modulus 33.8 GPa, Young's modulus 93.9 GPa, Poisson's ratio 0.39."]}, "run_times": {"this_calculation": ["The learned potential PET-OMat, finite-difference Hessian to precondition DFT's relaxation, 4 runs (4 atoms): 11 to 12 s each on 4 vCPUs (AMD EPYC), summing to 45 s.", "VASP, revTPSS relaxation in a fixed cell for the elastic constants, 2 runs (4 atoms, 1,352 k-points, 3 steps): 3.0 min each on 4 vCPUs.", "VASP, revTPSS relaxation in a fixed cell for the elastic constants, 2 runs (4 atoms, 1,352 k-points, 3 steps): 3.1 to 3.3 min each on 16 vCPUs.", "Together these used 2.2 vCPU-hours."]}}